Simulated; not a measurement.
{"formula": "BaAg2GeS4", "space_group": "I-42m", "property": "electronic permittivity and Born charges", "method": {"name": "HSE06 perturbation theory, with the ions held, on the structure from r²SCAN", "program": "dft", "known_error": "In our tests of HSE06 on 19 crystals without moments, the electronic permittivity was typically 2% from the measured one, and at worst 35% too low."}, "notes": ["The indices and the reflectance, at normal incidence, hold well below the gap and above the vibrations, and the polarisability is by Clausius and Mossotti's relation. A single permittivity is a mean over directions, and the single index and the reflectance follow from the mean electronic permittivity. The principal indices are listed lowest first, and the birefringence is their spread.", "Tensors have x along a and y in the plane of a and b, and a Born tensor is that of the atom at its site's listed position, with a row for each direction of the field.", "The structure's stability wasn't tested in HSE06.", "The remaining notes are on the crystal's structure and ground state.", "r²SCAN puts Cu's and Ag's filled d levels too high, so such a compound's gap is typically 0.6 to 1.1 eV too narrow, and can close."], "caution": "Some of these results are doubtful; see the notes after them.", "structure": {"cell": {"a": 6.829, "c": 8.135}, "sites": [["Ag", "4d", 0, 0.5, 0.25], ["Ba", "2a", 0, 0, 0], ["Ge", "2b", 0, 0, 0.5], ["S", "8i", 0.1889, 0.1889, 0.3447]], "relaxed_in": "r²SCAN", "starting_structure": "a measured one from the Crystallography Open Database"}, "values": {"electronic_permittivity": 5.59, "refractive_index": 2.37, "principal_refractive_indices": [2.237, 2.426, 2.426], "birefringence": 0.189, "reflectance_below_the_gap": 0.165, "electronic_polarisability_Å3_per_formula_unit": 27.4, "electronic_permittivity_tensor": [[5.89, 0, 0], [0, 5.89, 0], [0, 0, 5.01]], "born_charges_e": [{"site": "Ag", "mean": 1.11, "tensor": [[1.36, 0.05, 0], [-0.05, 1.36, 0], [0, 0, 0.59]]}, {"site": "Ba", "mean": 2.8, "tensor": [[2.72, 0, 0], [0, 2.72, 0], [0, 0, 2.96]]}, {"site": "Ge", "mean": 2.89, "tensor": [[2.73, 0, 0], [0, 2.73, 0], [0, 0, 3.22]]}, {"site": "S", "mean": -1.98, "tensor": [[-2.04, -0.42, 0.19], [-0.42, -2.04, 0.19], [0.26, 0.26, -1.84]]}]}, "ground_state": {"method": "r²SCAN", "program": "dft", "energy_above_hull_meV_per_atom": 0, "magnetic_order": "none"}, "notes_on_the_results": {"notes": ["The field's k-mesh was a little too coarse. So the response is corrected by two thirds of the change that r²SCAN shows from that mesh to a converged one, since HSE06's electronic permittivity changed by about that share in our tests. Uncorrected, its mean is 5.55.", "Where the gap without exact exchange is narrow or closed, as it is here, HSE06's electronic permittivity can be far off."]}, "run_times": {"this_property": ["HSE06 single point (8 atoms, 75 k-points): 40 s on 16 vCPUs (AMD EPYC).", "HSE06 DFPT permittivity and Born charges with their ground state (8 atoms, 75 k-points): 16 min on 16 vCPUs (AMD EPYC).", "r²SCAN DFPT permittivity and Born charges with their ground state (8 atoms, 75 k-points): 1.8 min on 4 vCPUs (AMD EPYC).", "r²SCAN DFPT permittivity and Born charges with their ground state (8 atoms, 5×5×5 k-mesh, 6×6×6 k-mesh for the field's response in a reduced basis): 46 s on 16 vCPUs (AMD EPYC).", "Together these used 4.7 vCPU-hours."]}}